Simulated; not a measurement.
{"formula": "Cs3Tl2AgBr9", "space_group": "P-3m1", "property": "electric field gradients and quadrupole couplings", "method": {"name": "r²SCAN+rVV10", "program": "dft", "known_error": "In our tests on 74 crystals, 83 quadrupole couplings of various elements lay typically 10% from the measured ones, and within 25% four times in five, though small ones can be far off."}, "notes": ["The gradients are for atoms at rest. Vzz is the tensor's principal value of largest size. A coupling is the size of eQVzz/h, for the isotope's tabulated quadrupole moment Q (Stone, IAEA, INDC(NDS)-0833, 2021). A site's number counts its element's sites in the structure's order.", "Spin–orbit coupling is left out, which can move the gradients at and beside Tl. In our tests it moved some heavy elements' by next to nothing, and Bi's in Bi₂Se₃ by over half.", "We haven't compared a gradient at Tl with measurement, so the known error doesn't cover it."], "caution": "Some of these results are doubtful; see the notes after them.", "values": {"sites": {"Cs1": {"Vzz_1e21_V_per_m2": -0.96, "asymmetry": 0.0, "isotope": "133Cs", "quadrupole_coupling_size_MHz": 0.08, "highest_NQR_line_MHz": 0.017}, "Cs2": {"Vzz_1e21_V_per_m2": 0.59, "asymmetry": 0.0, "isotope": "133Cs", "quadrupole_coupling_size_MHz": 0.049, "highest_NQR_line_MHz": 0.01}, "Tl": {"Vzz_1e21_V_per_m2": 1.52, "asymmetry": 0.0}, "Ag": {"Vzz_1e21_V_per_m2": -0.16, "asymmetry": 0.0}, "Br1": {"Vzz_1e21_V_per_m2": 35.4, "asymmetry": 0.0, "Vzz_axis": "towards a neighbouring Tl", "isotope": "79Br", "quadrupole_coupling_size_MHz": 264, "highest_NQR_line_MHz": 132}, "Br2": {"Vzz_1e21_V_per_m2": 34.3, "asymmetry": 0.0, "Vzz_axis": "along its bonds to Ag and Tl", "isotope": "79Br", "quadrupole_coupling_size_MHz": 256, "highest_NQR_line_MHz": 128}}}, "structure": {"cell": {"a": 7.89, "c": 9.678}, "sites": [["Cs", "1a", 0, 0, 0], ["Cs", "2d", "1/3", "2/3", 0.3383], ["Tl", "2d", "1/3", "2/3", 0.8223], ["Ag", "1b", 0, 0, 0.5], ["Br", "3e", 0.5, 0, 0], ["Br", "6i", 0.1625, 0.8375, 0.6651]], "relaxed_in": "r²SCAN+rVV10", "starting_structure": "a calculated one from the Alexandria database"}, "ground_state": {"method": "r²SCAN+rVV10", "program": "dft", "energy_above_hull_meV_per_atom": 0, "magnetic_order": "none"}, "notes_on_the_results": {"notes": ["By Löwdin's projections, Br1's p orbital along the axis of Vzz holds 1.55 electrons, and the two across it 1.88 each on average; Br2's p orbital along the axis of Vzz holds 1.61 electrons, and the two across it 1.88 each on average. These counts move charge from anions to cations, so they compare only between sites with like neighbours, and to about 0.03 electron. In our tests such counts followed large changes of a gradient, but not always those of about 10%.", "At Cs1, Cs2, Tl and Ag, a coarser mesh of k-points may change the gradient by up to a quarter, or by 0.04 × 10²¹ V/m² where it is small.", "The remaining notes are on the crystal's structure and ground state.", "In our runs, under 1% of the halogen-rich crystals that began from a measured structure were metals without moments. So the real crystal may distort, split its valences or take moments, and have a gap, though HSE06 seldom opened one in such a metal's own structure."]}, "run_times": {"this_property": ["r²SCAN+rVV10 single point with electric field gradients, 2 runs (15 atoms): 13 s (240 k-points) and 31 s (448 k-points) on 16 vCPUs (Intel Xeon).", "r²SCAN+rVV10 single point (15 atoms, 240 k-points): 22 s on 16 vCPUs (Intel Xeon).", "Together these used 18 vCPU-minutes."]}}